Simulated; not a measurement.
{"formula": "NiCu5Zn2", "space_group": "P4/mmm", "property": "optical response and colour of a metal", "method": {"name": "r²SCAN", "program": "dft", "known_error": "In our tests on 21 metals, its reflectance near 633 nm missed the measured one by 4 percentage points in the median, but by 19 to 28 in copper, TiN and AuAl₂, and in an earlier test by 38 in VN."}, "notes": ["The spectrum is that of independent particles, without local fields or spin–orbit coupling. The free electrons' damping isn't calculated, but taken as 0.1 eV. The transitions between bands are smeared by 0.1 eV, and their lifetimes, which would smooth peaks and dips, are left out.", "A reflectance is a flat surface's at normal incidence, and the colour is that of its mirror reflection in daylight. They and ε are means over polarisations. The film is free-standing and has that mean ε, and the sunlight is AM1.5G. The sphere is far smaller than the wavelength, and a value for a range is a mean over photon energy.", "r²SCAN puts the filled d bands of Cu too high, so any transitions from them begin too low, in a true metal by some tenths of an eV.", "The lowest plasmon is taken as the first energy at which ε₁ rises through zero with an ε₂ under 2, or under 5 if that zero is sharp. The strongest peak of energy loss can lie far higher. Over 8 eV ε₁ often grazes zero, so the plasmon can be many eV wide, and another zero could have counted. Its energy hasn't been tested against measurement."], "caution": "The crystal's structure or ground state is in some doubt; see the notes after the results.", "structure": {"cell": {"a": 3.608, "c": 7.201}, "sites": [["Ni", "1a", 0, 0, 0], ["Cu", "1d", 0.5, 0.5, 0.5], ["Cu", "4i", 0, 0.5, 0.2481], ["Zn", "1b", 0, 0, 0.5], ["Zn", "1c", 0.5, 0.5, 0]], "relaxed_in": "r²SCAN", "starting_structure": "a calculated one from the Open Quantum Materials Database"}, "values": {"unscreened_plasma_energy_of_free_electrons_eV": 7.51, "least_unscreened_plasma_energy_over_polarisations_eV": 7.15, "polarisation_of_plasmon_and_onset": "none, as they are those of the mean ε", "lowest_plasmon_eV": 10.63, "interband_onset_eV": null, "reflectance_percent": {"450 nm": 60, "550 nm": 69, "633 nm": 75, "650 nm": 76}, "permittivity_at_633_nm": {"ε1": -15, "ε2": 11}, "interband_ε2": {"0.5 eV": 52, "0.75 eV": 22, "1 eV": 15, "1.25 eV": 18, "1.5 eV": 16, "2 eV": 10, "3 eV": 6.5, "5 eV": 7.5}, "plasmonic_quality_−ε1/ε2_at_633_nm": 1.3, "colour_CIELAB": {"L*": 87, "a*": 1, "b*": 8, "C*": 8}, "sunlight_absorbed_by_an_opaque_piece_percent": 23, "daylight_through_a_10_nm_film_percent": 34, "width_of_hyperbolic_range_eV": 0.0, "absorption_of_a_small_sphere_in_water_um2_per_um3": {"400 to 700 nm": 25, "700 to 1350 nm": 2.8}, "mean_interband_ε2_from_800_to_2500_nm": 21}, "ground_state": {"method": "r²SCAN", "program": "dft", "energy_above_hull_meV_per_atom": 23, "magnetic_order": "none"}, "notes_on_the_results": {"notes": ["The free electrons' plasma energy is 7.51 eV (7.7 across c and 7.2 along c). With the transitions between bands, the lowest plasmon lies at 10.63 eV, where the mean ε₁ rises through zero and ε₂, with the free electrons' part, is 1.8.", "Up to 8 eV, the mean ε₂ of the transitions between bands has a local peak of 8.3 at 4.8 eV. It is already over 1 at 0.3 eV, the lowest energy that is looked at, so no onset is given. A clear window, in which it stays under 1 just above the plasmon, is looked for only where the plasmon lies under 5 eV.", "The absorption of a small sphere of it in water has no strong, clear peak between 0.5 and 5 eV, but rises to 69 μm² per μm³ by 5 eV. The sphere's plasmon needs ε₁ near −3.5 and a small ε₂.", "The remaining notes are on the crystal's structure and ground state.", "The crystal's relaxation moved far from the starting structure.", "Another structure of this formula, one from Alexandria in space group Pbam, lies 14 meV per atom below the crystal."]}, "run_times": {"this_property": ["r²SCAN single point with independent-particle optics (8 atoms, 576 k-points, 108 bands, k·p interpolation between the k-points): 2.3 min on 4 vCPUs (Intel Xeon)."]}}